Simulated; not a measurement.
{"formula": "Sc4SbPSe2", "space_group": "P2/m", "property": "optical response and colour of a metal", "method": {"name": "r²SCAN", "program": "dft", "known_error": "In our tests on 21 metals, its reflectance near 633 nm missed the measured one by 4 percentage points in the median, but by 19 to 28 in copper, TiN and AuAl₂, and in an earlier test by 38 in VN."}, "notes": ["The spectrum is that of independent particles, without local fields or spin–orbit coupling. The free electrons' damping isn't calculated, but taken as 0.1 eV. The transitions between bands are smeared by 0.1 eV, and their lifetimes, which would smooth peaks and dips, are left out.", "A reflectance is a flat surface's at normal incidence, and the colour is that of its mirror reflection in daylight. They and ε are means over polarisations. The film is free-standing and has that mean ε, and the sunlight is AM1.5G. The sphere is far smaller than the wavelength, and a value for a range is a mean over photon energy.", "The lowest plasmon is taken as the first energy at which ε₁ rises through zero with an ε₂ under 2, or under 5 if that zero is sharp. The strongest peak of energy loss can lie far higher. Over 8 eV ε₁ often grazes zero, so the plasmon can be many eV wide, and another zero could have counted. Its energy hasn't been tested against measurement."], "values": {"unscreened_plasma_energy_of_free_electrons_eV": 3.89, "least_unscreened_plasma_energy_over_polarisations_eV": 3.29, "polarisation_of_plasmon_and_onset": "in the direction in which the crystal conducts best", "lowest_plasmon_eV": 17.44, "interband_onset_eV": null, "reflectance_percent": {"450 nm": 32, "550 nm": 33, "633 nm": 32, "650 nm": 32}, "permittivity_at_633_nm": {"ε1": 5.3, "ε2": 8.2}, "interband_ε2": {"0.5 eV": 6.7, "0.75 eV": 3.1, "1 eV": 11, "1.25 eV": 7.4, "1.5 eV": 7.6, "2 eV": 8.1, "3 eV": 7.9, "5 eV": 8.7}, "colour_CIELAB": {"L*": 64, "a*": 0, "b*": 0, "C*": 0}, "sunlight_absorbed_by_an_opaque_piece_percent": 60, "daylight_through_a_10_nm_film_percent": 45, "width_of_hyperbolic_range_eV": 0.09, "absorption_of_a_small_sphere_in_water_um2_per_um3": {"400 to 700 nm": 14, "700 to 1350 nm": 12}, "mean_interband_ε2_from_800_to_2500_nm": 6.7}, "structure": {"cell": {"a": 6.779, "b": 3.893, "c": 6.84, "beta": 109.23}, "sites": [["Sc", "2m", 0.2345, 0, 0.7267], ["Sc", "2n", 0.2474, 0.5, 0.2707], ["Sb", "1a", 0, 0, 0], ["P", "1f", 0, 0.5, 0.5], ["Se", "1e", 0.5, 0.5, 0], ["Se", "1g", 0.5, 0, 0.5]], "relaxed_in": "r²SCAN", "starting_structure": "a calculated one from the Alexandria database"}, "ground_state": {"method": "r²SCAN", "program": "dft", "energy_above_hull_meV_per_atom": 58, "magnetic_order": "none"}, "notes_on_the_results": {"notes": ["The free electrons' plasma energy is 3.89 eV (4.2 along b, 4.1 at 7° from a and 3.3 nearly perpendicular to the ab plane). The plasmon is given for light polarised in the direction in which the crystal conducts best. That polarisation's ε₁ first rises through zero at 1.31 eV, but with an ε₂ of 6.3 that is too damped to count as a plasmon. The lowest zero that is sharp, or has little loss, is the plasmon at 17.44 eV.", "Up to 8 eV, the mean ε₂ of the transitions between bands has local peaks of 10 at 1.1 eV and 9.6 at 3.4 eV. For light polarised in the direction in which the crystal conducts best, the ε₂ of the transitions between bands is already over 1 at 0.3 eV, the lowest energy that is looked at, so no onset is given. A clear window, in which it stays under 1 just above the plasmon, is looked for only where the plasmon lies under 5 eV.", "At 633 nm, depending on the polarisation, the reflectance runs from 30 to 36%, a contrast of 6 points.", "Between 0.5 and 5 eV, a small sphere of it in water absorbs with its most prominent peak at 1.21 eV, where its cross-section for each volume is 15 μm² per μm³ and ε is −2.4 + 6.6i for the polarisation that absorbs most. By 5 eV that cross-section has risen further, to 47. The sphere's plasmon needs ε₁ near −3.5 and a small ε₂.", "From 0.81 eV to 0.90 eV the crystal is hyperbolic: ε₁ is negative for one polarisation and positive for another, and in both larger in size than ε₂. The loss matters least at 0.84 eV, where ε is −15 + 5.9i along b and 9.0 + 7.8i perpendicular to the ab plane. Its lower end is set by the positive ε₁, and just beyond it ε is 6.1 + 6.3i nearly perpendicular to the ab plane. Its upper end is set by the positive ε₁, and just beyond it ε is 12 + 12i nearly perpendicular to the ab plane."]}, "run_times": {"this_property": ["r²SCAN single point with independent-particle optics (8 atoms, 336 k-points, 84-point k-mesh for the optics, 118 bands, k·p interpolation between the k-points): 88 s on 4 vCPUs (AMD EPYC)."]}}